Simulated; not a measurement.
{"formula": "ScRh2Sb", "space_group": "Fm-3m", "property": "optical response and colour of a metal", "method": {"name": "r²SCAN", "program": "dft", "known_error": "In our tests on 21 metals, its reflectance near 633 nm missed the measured one by 4 percentage points in the median, but by 19 to 28 in copper, TiN and AuAl₂, and in an earlier test by 38 in VN."}, "notes": ["The spectrum is that of independent particles, without local fields or spin–orbit coupling. The free electrons' damping isn't calculated, but taken as 0.1 eV. The transitions between bands are smeared by 0.1 eV, and their lifetimes, which would smooth peaks and dips, are left out.", "A reflectance is a flat surface's at normal incidence, and the colour is that of its mirror reflection in daylight. They and ε are means over polarisations. The film is free-standing and has that mean ε, and the sunlight is AM1.5G. The sphere is far smaller than the wavelength, and a value for a range is a mean over photon energy. The dip is the lowest clear local minimum from 390 to 750 nm, and its place is only rough.", "The lowest plasmon is taken as the first energy at which ε₁ rises through zero with an ε₂ under 2, or under 5 if that zero is sharp. The strongest peak of energy loss can lie far higher. Over 8 eV ε₁ often grazes zero, so the plasmon can be many eV wide, and another zero could have counted. Its energy hasn't been tested against measurement."], "caution": "The crystal's structure or ground state is in some doubt; see the notes after the results.", "values": {"unscreened_plasma_energy_of_free_electrons_eV": 4.27, "lowest_plasmon_eV": 15.68, "interband_onset_eV": null, "reflectance_percent": {"450 nm": 50, "550 nm": 39, "633 nm": 40, "650 nm": 40}, "permittivity_at_633_nm": {"ε1": 8.3, "ε2": 12}, "dip_in_reflectance": {"wavelength_nm": 540, "reflectance_percent": 39}, "interband_ε2": {"0.5 eV": 9.4, "0.75 eV": 13, "1 eV": 11, "1.25 eV": 9.3, "1.5 eV": 15, "2 eV": 12, "3 eV": 19, "5 eV": 11}, "colour_CIELAB": {"L*": 70, "a*": 4, "b*": -10, "C*": 11}, "sunlight_absorbed_by_an_opaque_piece_percent": 54, "daylight_through_a_10_nm_film_percent": 33, "absorption_of_a_small_sphere_in_water_um2_per_um3": {"400 to 700 nm": 10, "700 to 1350 nm": 6.9}, "mean_interband_ε2_from_800_to_2500_nm": 11}, "structure": {"cell": {"a": 6.417}, "sites": [["Sc", "4a", 0, 0, 0], ["Rh", "8c", 0.25, 0.25, 0.25], ["Sb", "4b", 0.5, 0.5, 0.5]], "relaxed_in": "r²SCAN", "starting_structure": "a calculated one from the Alexandria database"}, "ground_state": {"method": "r²SCAN", "program": "dft", "energy_above_hull_meV_per_atom": 66, "magnetic_order": "none"}, "notes_on_the_results": {"notes": ["The mean ε₁ first rises through zero at 1.04 eV, but with an ε₂ of 12 that is too damped to count as a plasmon. The lowest zero that is sharp, or has little loss, is the plasmon at 15.68 eV.", "Up to 8 eV, the mean ε₂ of the transitions between bands has 5 peaks, of which the lowest in energy and the most prominent are 13 at 0.8 eV, 17 at 1.6 eV, 21 at 2.8 eV and 18 at 4.4 eV. It is already over 1 at 0.3 eV, the lowest energy that is looked at, so no onset is given. A clear window, in which it stays under 1 just above the plasmon, is looked for only where the plasmon lies under 5 eV.", "Between 0.5 and 5 eV, a small sphere of it in water absorbs with its most prominent peak at 3.23 eV, where its cross-section for each volume is 32 μm² per μm³ and ε is 0.14 + 9.4i. By 5 eV that cross-section has risen further, to 48. The sphere's plasmon needs ε₁ near −3.5 and a small ε₂.", "The remaining notes are on the crystal's structure and ground state.", "Another structure of this formula, one from OQMD in space group I4/mmm, lies 41 meV per atom below the crystal."]}, "run_times": {"this_property": ["r²SCAN single point with independent-particle optics (4 atoms, 1,024 k-points, 67 bands, k·p interpolation between the k-points): 32 s on 4 vCPUs (Intel Xeon)."]}}